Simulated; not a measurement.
{"formula": "NaInSe2", "space_group": "R-3m", "property": "relaxed structure and ground state", "method": {"name": "r²SCAN+rVV10", "program": "dft", "in_general": "The crystal is relaxed with density functional theory in a plane-wave PAW code, using r²SCAN+rVV10, with spin. That is r²SCAN, a meta-GGA functional, with the nonlocal rVV10 term for dispersion forces. DFT starts from a learned potential's guess (PET-MAD or PET-OMat) where that lies near the starting structure, and from the starting structure too where the guess goes far. A few collinear magnetic orders are tried wherever a moment survives, and the relaxation keeps the starting symmetry unless such an order lowers it. All this is at 0 K, for perfectly ordered crystals, without zero-point energy, spin–orbit coupling or a Hubbard U."}, "structure": {"cell": {"a": 3.978, "c": 20.718}, "sites": [["Na", "3a", 0, 0, 0], ["In", "3b", 0, 0, 0.5], ["Se", "6c", 0, 0, 0.2411]], "relaxed_in": "r²SCAN+rVV10", "starting_structure": "a measured one from the Crystallography Open Database", "before_relaxation": {"space_group": "R-3m", "cell": {"a": 3.972, "c": 20.89}, "sites": [["Na", "3a", 0, 0, 0], ["In", "3b", 0, 0, 0.5], ["Se", "6c", 0, 0, 0.24]]}}, "values": {"volume_Å3_per_atom": 23.66, "density_g_per_cm3": 5.19, "formation_energy_eV_per_atom": -1.013, "cohesive_energy_eV_per_atom": 3.31, "band_gap_eV": 1.47, "least_direct_gap_eV": 1.73, "magnetic_order": "none"}, "measured": ["Measured at an unlisted temperature: a = 3.972 Å and c = 20.890 Å (Hoppe et al., Zeitschrift für anorganische und allgemeine Chemie 309, 49, 1961; COD 1537426). The relaxed volume is 0.5% smaller. In the measured cell, the relaxed fractional coordinates put every atom within 0.03 Å of its measured place."], "notes_on_the_results": {"notes": ["Relaxed NaInSe₂: space group R-3m, 4 atoms in the primitive cell, 23.66 Å³ per atom, 5.19 g/cm³", "Neighbours: Na has 6 Se at 2.99 Å [NaSe₆ octahedron, angles 83 to 97°]. In has 6 Se at 2.77 Å [InSe₆ octahedron]. Se has 3 In at 2.77 Å and 3 Na at 2.99 Å. The shortest Na–Na distance is 3.98 Å and In–In 3.98 Å.", "Formation energy: −1.013 eV per atom, from bcc Na (space group Im-3m), fcc In (space group Fm-3m) and trigonal Se (space group P3_121).", "Magnetism: no moments survive from a start with parallel spins.", "Band gap (r²SCAN+rVV10): 1.47 eV, indirect, from a point near k = (0, 0.12, 1.06) to the zone-boundary point k = (0, 0.5, 1). The least direct gap is 1.73 eV, at the zone-boundary point k = (0, 0.5, 1). Here k is in the reciprocal axes of the conventional cell."]}, "run_times": {"this_calculation": ["r²SCAN+rVV10 single point, 2 runs (4 atoms): 7 s (500 k-points) and 9 s (108 k-points, spin-polarised) on 4 vCPUs (Intel Xeon).", "r²SCAN+rVV10 relaxation (4 atoms, 108 k-points, 6 steps): 27 s on 4 vCPUs (Intel Xeon).", "r²SCAN+rVV10 single point with band energies, 3 runs (4 atoms, 108 k-points): from 6 s (bands at 24 k-points) to 7 s (bands at 55 k-points) on 4 vCPUs (Intel Xeon), summing to 20 s.", "Together these used 4.2 vCPU-minutes."]}}